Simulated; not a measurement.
{"formula": "MgCdGe2O6", "space_group": "C2/c", "property": "orbital make-up of the electronic states", "method": {"name": "r²SCAN, with Löwdin's projections of the states", "program": "our DFT code", "known_error": "In our tests on 61 crystals, our DFT code and VASP agreed within 0.05 eV on a centre and 1 point on a share nine times in ten, but another choice of orbitals often changes a share by 10 to 60% of itself, and typically moves a centre by 0.1 eV, or by 0.3 for an early metal's d and 0.7 for a metal's p."}, "notes": ["Our DFT code projects the states on free atoms' orbitals, made orthogonal by Löwdin's method, and our own script averages over energy, so counts and shares are approximate.", "A shell's centre is the mean energy of the middle 80% of its filled states, over all its element's atoms, and its marks are the means around their 10% and 90% points. Its count includes its share of the bonds, so a formally empty shell has one too.", "What a shell has below the lowest energy that is counted, as in the 2s bands of N, O and F, is left out, so its count can be short.", "In our tests against measurement (in arXiv:1505.05245 and arXiv:2007.11150), r²SCAN put the d states of Zn and Cd 1.6 to 3.2 eV too high.", "Energies are from the valence-band top, and states are counted down to −12 eV, or −17 for Cd 4d and Ge 4s. A shell may have gaps between its marks, so its centre is a mean and needn't be a level. Weight in a distant band can pull a mark far out, and the centre too.", "The shares of the highest filled and the lowest empty state are means over any states that are degenerate with them. Those within 0.3 eV can differ, since a flatter band nearby can outweigh that state.", "The remaining notes are on the crystal's structure and ground state.", "The gap in r²SCAN is typically 20 to 30% too narrow, by our tests."], "caution": "Some of these results are doubtful; see the notes after them.", "structure": {"cell": {"a": 9.816, "b": 9.466, "c": 5.238, "beta": 99.63}, "sites": [["Mg", "4e", 0, 0.2242, 0.25], ["Cd", "4e", 0, 0.5948, 0.25], ["Ge", "8f", 0.1966, 0.091, 0.7817], ["O", "8f", 0.1125, 0.225, 0.6035], ["O", "8f", 0.1238, 0.3963, 0.1577], ["O", "8f", 0.1446, 0.068, 0.0956]], "relaxed_in": "r²SCAN", "starting_structure": "a calculated one from the Alexandria database"}, "values": {"filled_shells": {"Cd 4d": {"electrons_per_atom": 9.9, "centre_eV": -6.06, "lower_mark_eV": -6.7, "upper_mark_eV": -3.8}, "Ge 4s": {"electrons_per_atom": 0.5, "centre_eV": -7.54, "lower_mark_eV": -8.5, "upper_mark_eV": -5.0}, "Ge 4p": {"electrons_per_atom": 1.0, "centre_eV": -4.37, "lower_mark_eV": -6.6, "upper_mark_eV": -2.1}, "O 2p": {"electrons_per_atom": 5.1, "centre_eV": -2.68, "lower_mark_eV": -6.1, "upper_mark_eV": -0.6}}, "shares_within_0.3_eV_of_the_valence_band_top_percent": {"O 2p": 93, "Cd 4d": 4, "Ge 4p": 1, "the rest": 2}, "shares_within_0.3_eV_of_the_conduction_band_bottom_percent": {"Ge 4s": 25, "O 2p": 12, "Ge 4p": 1, "the rest": 62}, "shares_of_the_highest_filled_state_percent": {"O 2p": 95, "Cd 4d": 3, "the rest": 1}, "shares_of_the_lowest_empty_state_percent": {"Ge 4s": 25, "O 2p": 8, "the rest": 66}}, "ground_state": {"method": "r²SCAN", "program": "our DFT code", "energy_above_hull_meV_per_atom": 30, "magnetic_order": "none"}, "notes_on_the_results": {"notes": ["The rest of the states lies in shells that aren't named, such as most elements' outer s, or in no orbital, as between the atoms. At the conduction-band bottom it is so large that the named shells are a poor description. Most metals' empty p shells aren't projected on, so their neighbours' counts and shares take in part of that weight."]}, "run_times": {"this_property": ["Our DFT code, r²SCAN single point with density of states (20 atoms, 80 k-points, 704-point k-mesh for the density of states): 44 s on 16 vCPUs (Intel Xeon)."]}}